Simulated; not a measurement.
{"material": "amorphous SiO₂/largely crystalline HfO₂ with an oxide layer of 75% U and 25% Al", "family": "dipole layers between amorphous silica and largely crystalline hafnia", "design": {"dopant": "U", "codopant": "Al", "share": 25}, "added_cations_1e14_per_cm2": {"Al": 1.81, "U": 5.44}, "method": "Learned potentials made this structure. NEP89 quenched the two films, and PET-MAD relaxed them, and then, with every mass set to 25 u, melted the middle of the stack at 5000 K, held it at 3200 K for 4.5 ps, cooled it to 1400 K in 9 ps and then to 100 K, and relaxed it. r²SCAN at 500 eV (PAW, Γ point, dipole correction) then relaxed it for up to 12 steps, towards 0.12 eV/Å. Atoms tagged 0 stayed where the potentials put them, and those tagged 2 moved as one body. The undoped stacks' and crystalline oxides' values were calculated beforehand in the DFT code, with the same PAW files. A threshold shift is the vacuum step of a blank, which is the same stack with a layer of HfO₂, less this stack's.", "check_against_measurements": "This method missed its check: for six elements, differences between mean shifts were 0.32 V off, where 0.25 was allowed and predicting no change gives 0.44. That supports a large change's direction, and not its size. The other quantities are unchecked. Measured with Al alone, in other stacks: +40 mV for each 10¹⁴/cm² (Suarez-Segovia et al., IEEE Electron Device Letters), and +0.12 V for 0.56 nm of its oxide (Zheng et al., IEEE Transactions on Electron Devices, 2022). No measured shift was compared for U.", "limits": "There is no silicon channel, gate metal or fixed charge, and the layer was put at the interface by hand. The potentials have no explicit long-range electrostatics. PET-MAD's energies favour large dipoles more than r²SCAN's do, so it probably exaggerates differences between layers. The slab's free faces can set its gap. The melt's height is fixed by an assumed volume for each oxide, which the added thickness mostly repeats.", "note": "This is one small glass. Its step scatters from glass to glass by 0.6 to 1.2 V, depending on the layer, so only the mean of many is a prediction. A state's shares are as the DFT code divides it among the atoms, and another division would give other shares.", "zero_of_the_shifts": "The blank only adds HfO₂ to HfO₂, which should shift nothing, yet its vacuum step lies 0.26 ± 0.05 V from that of the stack with no layer, for an unknown cause. So the zero of these shifts is unsure by about that much, and those from the blank were mostly more negative than the measured ones. This layer's mean shift is negative from the blank and positive from the stack with no layer, so the calculation doesn't show which way it moves a threshold.", "threshold_shift_of_all_cells_V": {"mean": -0.113, "standard_error": 0.063, "cells": 118, "mean_from_the_stack_with_no_layer": 0.161}, "left_out_of_the_mean_because": "the gap was under 0.2 eV", "r2SCAN": {"vacuum_step_hafnia_less_silica_eV": -1.735, "slab_gap_eV": 0.021, "highest_filled_state_shares": {"O": 0.1, "Si": 0.0, "Hf": 0.0, "U": 0.9, "Al": 0.0}, "lowest_empty_state_shares": {"O": 0.1, "Si": 0.0, "Hf": 0.0, "U": 0.9, "Al": 0.0}, "threshold_shift_V": 0.176, "largest_force_left_eV_per_angstrom": 0.084, "dopants": {"Al": {"effective_coordination_number": 3.88, "oxygen_bond_angstrom": 1.751, "share_of_its_oxygens_on_Si": 0.57, "share_of_its_oxygens_on_Hf": 0.14}, "U": {"effective_coordination_number": 4.39, "oxygen_bond_angstrom": 2.025, "share_of_its_oxygens_on_Si": 0.15, "share_of_its_oxygens_on_Hf": 0.69}}, "Si_O_Si_bridges": 42, "oxygens_on_one_Si": 12, "O_O_bonds": 1}, "structure_from_the_learned_potentials": {"cell_angstrom": [10.5, 10.5, 30.0], "elements": "O O Si O O O O Si Si O O Si O O O Si O O Si Si Si O O Si O O O Si O O Si Si O O O O O Si Si O O O Si Si O O Si O O Si O O O O O O O O O Si O Si Si O O O O Si Si O O Si O Hf O Hf O Hf Hf O O Hf Hf O O O O Hf O O O O O O O Hf O Hf O Hf O Hf O O Hf O O Hf O O O Hf O Hf O O O O O Hf O O O Hf O O O O Hf Hf O Hf Hf Hf O O O Hf O O O O O Hf O O O O O U O U O O O U O O O O U U O Al O O U O Al O O O O", "tags": "01110100010100111001001000001100110001001010111011101010000110101111011111221112112122221122211211111212211122222222111112111212122112122221122211111111111111111111111111111", "positions_angstrom": [[2.293, 9.936, 7.17], [6.629, 0.624, 10.825], [4.77, 5.814, 11.703], [3.454, 5.124, 10.992], [10.026, 10.475, 7.375], [10.356, 1.069, 14.99], [7.614, 9.796, 6.066], [3.198, 8.731, 6.576], [0.568, 2.601, 8.643], [8.143, 0.614, 16.401], [9.346, 1.275, 5.278], [3.36, 1.094, 10.895], [1.461, 1.271, 8.651], [9.196, 4.045, 5.41], [4.362, 6.963, 18.815], [6.99, 5.876, 9.558], [5.596, 4.892, 12.75], [6.15, 9.936, 8.222], [1.002, 10.329, 8.069], [7.009, 1.604, 12.094], [3.392, 6.002, 7.452], [3.493, 7.612, 7.728], [9.5, 7.335, 12.175], [0.441, 7.893, 5.775], [5.853, 1.203, 6.26], [0.282, 7.858, 7.417], [1.754, 5.787, 7.518], [6.083, 5.442, 6.717], [8.241, 6.831, 9.911], [4.262, 0.254, 9.84], [0.398, 6.431, 8.227], [9.341, 2.633, 6.199], [7.525, 4.332, 9.595], [3.551, 2.641, 10.401], [2.081, 8.043, 5.503], [0.166, 2.857, 7.101], [4.703, 9.292, 6.094], [3.097, 4.077, 9.758], [6.062, 10.117, 6.605], [10.09, 9.16, 5.194], [4.415, 8.747, 14.814], [6.029, 2.026, 8.721], [4.105, 7.34, 14.128], [9.2, 10.286, 5.97], [1.178, 9.242, 9.319], [1.558, 3.767, 9.289], [0.742, 10.06, 11.64], [9.614, 5.577, 7.632], [10.064, 0.421, 12.244], [4.463, 1.782, 13.555], [9.728, 2.703, 9.564], [6.267, 6.156, 8.16], [2.513, 7.112, 14.172], [4.55, 5.86, 6.25], [1.866, 0.56, 11.09], [10.116, 6.56, 5.263], [7.469, 5.895, 5.944], [5.995, 3.833, 6.721], [8.076, 2.392, 7.179], [5.801, 0.551, 9.404], [4.462, 7.169, 12.56], [9.087, 5.544, 6.055], [8.729, 3.63, 10.455], [3.85, 4.76, 8.421], [1.26, 8.982, 12.779], [10.077, 4.636, 21.12], [5.814, 6.229, 10.58], [1.296, 8.152, 14.17], [6.465, 2.39, 7.203], [9.618, 5.596, 17.02], [0.328, 6.579, 9.821], [9.532, 6.463, 10.841], [1.26, 4.52, 15.465], [10.389, 3.471, 19.114], [4.683, 0.54, 22.796], [8.175, 1.802, 24.375], [5.648, 3.912, 16.117], [9.546, 8.684, 19.451], [4.267, 10.075, 16.265], [6.421, 2.953, 24.804], [6.577, 4.346, 21.187], [6.421, 7.914, 18.773], [9.921, 4.388, 23.273], [5.275, 1.261, 17.203], [4.682, 5.79, 22.791], [9.928, 0.512, 24.75], [1.171, 0.546, 22.792], [4.677, 7.05, 24.373], [1.072, 7.699, 19.147], [5.036, 9.187, 19.888], [9.93, 8.203, 24.802], [8.178, 8.518, 22.989], [4.68, 8.517, 22.984], [3.147, 3.821, 17.416], [9.822, 8.42, 17.232], [4.676, 1.802, 24.375], [8.43, 4.164, 19.341], [4.603, 5.896, 20.692], [9.956, 9.765, 21.143], [3.331, 3.168, 19.423], [9.602, 1.965, 20.349], [1.172, 1.803, 24.374], [7.609, 0.847, 13.389], [1.172, 3.27, 22.983], [1.174, 7.053, 24.369], [0.107, 7.115, 14.667], [4.917, 4.529, 19.129], [6.533, 5.017, 14.43], [6.431, 0.512, 24.747], [4.674, 3.264, 22.981], [2.924, 5.76, 24.735], [9.928, 9.64, 23.276], [8.17, 5.796, 22.792], [2.923, 4.383, 23.27], [8.172, 3.269, 22.985], [1.166, 5.793, 22.789], [7.758, 6.466, 14.309], [7.662, 9.52, 19.221], [2.941, 7.055, 20.929], [0.838, 0.581, 20.572], [5.757, 9.322, 17.382], [2.925, 8.2, 24.801], [1.52, 2.391, 19.825], [5.843, 0.353, 19.031], [6.54, 1.006, 20.915], [6.425, 5.761, 24.748], [9.8, 7.173, 20.94], [6.425, 8.202, 24.806], [3.081, 8.637, 19.468], [6.43, 9.636, 23.278], [8.183, 0.545, 22.794], [1.057, 6.213, 20.697], [8.231, 5.848, 20.611], [6.423, 4.387, 23.275], [7.721, 3.311, 14.931], [9.922, 2.954, 24.802], [2.925, 0.511, 24.743], [8.176, 7.05, 24.376], [2.924, 2.952, 24.8], [0.325, 2.726, 17.306], [3.06, 9.534, 17.736], [1.177, 8.52, 22.978], [9.921, 5.762, 24.745], [2.928, 9.636, 23.276], [3.86, 0.824, 12.422], [1.367, 9.18, 15.45], [8.058, 2.714, 11.591], [8.298, 7.045, 18.975], [2.446, 9.925, 20.849], [0.714, 6.358, 16.951], [5.742, 2.407, 12.761], [6.804, 2.033, 16.11], [3.317, 2.777, 14.18], [9.163, 9.235, 14.472], [1.093, 5.09, 18.953], [4.609, 5.425, 17.222], [6.39, 6.867, 20.623], [9.483, 4.86, 11.205], [2.508, 1.091, 16.18], [2.531, 6.665, 16.889], [7.62, 2.529, 20.539], [10.224, 10.146, 16.403], [7.218, 1.949, 18.611], [9.062, 7.515, 13.858], [3.088, 4.424, 21.054], [6.273, 6.376, 17.281], [1.813, 2.768, 15.76], [0.082, 9.373, 10.274], [9.207, 0.316, 13.69], [4.338, 1.591, 19.614], [0.166, 10.386, 18.697], [5.1, 0.976, 14.815], [4.805, 6.132, 15.024]]}, "structure_after_r2SCAN": {"cell_angstrom": [10.5, 10.5, 30.0], "elements": "O O Si O O O O Si Si O O Si O O O Si O O Si Si Si O O Si O O O Si O O Si Si O O O O O Si Si O O O Si Si O O Si O O Si O O O O O O O O O Si O Si Si O O O O Si Si O O Si O Hf O Hf O Hf Hf O O Hf Hf O O O O Hf O O O O O O O Hf O Hf O Hf O Hf O O Hf O O Hf O O O Hf O Hf O O O O O Hf O O O Hf O O O O Hf Hf O Hf Hf Hf O O O Hf O O O O O Hf O O O O O U O U O O O U O O O O U U O Al O O U O Al O O O O", "tags": "01110100010100111001001000001100110001001010111011101010000110101111011111221112112122221122211211111212211122222222111112111212122112122221122211111111111111111111111111111", "positions_angstrom": [[2.293, 9.936, 7.17], [6.555, 0.6, 10.818], [4.81, 5.742, 11.657], [3.495, 5.042, 10.983], [10.026, 10.475, 7.375], [10.312, 1.055, 14.825], [7.614, 9.796, 6.066], [3.198, 8.731, 6.576], [0.568, 2.601, 8.643], [8.085, 0.527, 16.238], [9.346, 1.275, 5.278], [3.287, 1.041, 10.796], [1.461, 1.271, 8.651], [9.196, 4.045, 5.41], [4.226, 6.787, 18.583], [7.021, 5.85, 9.526], [5.663, 4.87, 12.729], [6.15, 9.936, 8.222], [1.002, 10.329, 8.069], [6.932, 1.61, 12.055], [3.392, 6.002, 7.452], [3.493, 7.612, 7.728], [9.459, 7.323, 12.121], [0.441, 7.893, 5.775], [5.853, 1.203, 6.26], [0.282, 7.858, 7.417], [1.754, 5.787, 7.518], [6.083, 5.442, 6.717], [8.269, 6.811, 9.851], [4.2, 0.218, 9.739], [0.398, 6.431, 8.227], [9.341, 2.633, 6.199], [7.545, 4.306, 9.54], [3.527, 2.587, 10.334], [2.081, 8.043, 5.503], [0.166, 2.857, 7.101], [4.703, 9.292, 6.094], [3.097, 4.043, 9.733], [6.062, 10.117, 6.605], [10.09, 9.16, 5.194], [4.303, 8.67, 14.649], [6.029, 2.026, 8.721], [3.997, 7.26, 13.984], [9.2, 10.286, 5.97], [1.187, 9.229, 9.299], [1.549, 3.77, 9.281], [0.642, 10.059, 11.552], [9.614, 5.577, 7.632], [9.918, 0.386, 12.114], [4.352, 1.732, 13.42], [9.734, 2.674, 9.574], [6.267, 6.156, 8.16], [2.409, 7.035, 13.967], [4.55, 5.86, 6.25], [1.769, 0.59, 11.061], [10.116, 6.56, 5.263], [7.469, 5.895, 5.944], [5.995, 3.833, 6.721], [8.076, 2.392, 7.179], [5.758, 0.545, 9.382], [4.44, 7.106, 12.452], [9.087, 5.544, 6.055], [8.717, 3.604, 10.434], [3.85, 4.76, 8.421], [1.173, 8.971, 12.666], [9.942, 4.481, 20.887], [5.865, 6.183, 10.567], [1.23, 8.114, 14.041], [6.465, 2.39, 7.203], [9.459, 5.418, 16.81], [0.353, 6.553, 9.824], [9.534, 6.434, 10.805], [1.074, 4.421, 15.274], [10.286, 3.308, 18.911], [4.54, 0.385, 22.564], [8.032, 1.647, 24.143], [5.469, 3.715, 15.915], [9.41, 8.525, 19.242], [4.089, 9.98, 16.088], [6.278, 2.798, 24.572], [6.426, 4.169, 20.956], [6.291, 7.708, 18.503], [9.778, 4.232, 23.041], [5.196, 1.063, 17.017], [4.539, 5.635, 22.559], [9.785, 0.356, 24.518], [1.028, 0.39, 22.56], [4.534, 6.894, 24.14], [0.925, 7.558, 18.955], [4.92, 8.981, 19.684], [9.787, 8.048, 24.57], [8.035, 8.363, 22.757], [4.537, 8.362, 22.752], [2.954, 3.632, 17.222], [9.7, 8.317, 17.034], [4.533, 1.647, 24.143], [8.287, 3.951, 19.147], [4.463, 5.714, 20.462], [9.823, 9.615, 20.921], [3.216, 2.962, 19.218], [9.481, 1.802, 20.156], [1.029, 1.648, 24.142], [7.521, 0.894, 13.392], [1.029, 3.114, 22.751], [1.031, 6.898, 24.137], [0.032, 7.088, 14.572], [4.764, 4.337, 18.903], [6.504, 5.03, 14.441], [6.288, 0.357, 24.515], [4.532, 3.109, 22.748], [2.781, 5.605, 24.503], [9.785, 9.484, 23.044], [8.028, 5.64, 22.56], [2.78, 4.228, 23.038], [8.029, 3.113, 22.753], [1.023, 5.638, 22.557], [7.69, 6.506, 14.282], [7.516, 9.333, 18.995], [2.81, 6.874, 20.709], [0.728, 0.415, 20.372], [5.593, 9.128, 17.174], [2.782, 8.045, 24.569], [1.393, 2.228, 19.62], [5.724, 0.135, 18.812], [6.41, 0.853, 20.697], [6.282, 5.605, 24.516], [9.643, 7.02, 20.734], [6.282, 8.047, 24.574], [2.962, 8.472, 19.268], [6.288, 9.48, 23.046], [8.04, 0.39, 22.562], [0.914, 6.074, 20.479], [8.094, 5.693, 20.382], [6.28, 4.232, 23.043], [7.686, 3.306, 14.918], [9.78, 2.799, 24.57], [2.782, 0.356, 24.511], [8.034, 6.895, 24.144], [2.781, 2.796, 24.568], [0.174, 2.536, 17.119], [2.929, 9.472, 17.604], [1.034, 8.364, 22.746], [9.778, 5.606, 24.513], [2.785, 9.48, 23.044], [3.828, 0.727, 12.297], [1.336, 9.144, 15.309], [8.003, 2.699, 11.555], [8.186, 6.862, 18.737], [2.33, 9.748, 20.66], [0.534, 6.226, 16.756], [5.646, 2.4, 12.69], [6.697, 1.925, 15.909], [3.179, 2.718, 13.997], [9.109, 9.235, 14.374], [0.937, 4.953, 18.731], [4.41, 5.242, 17.014], [6.257, 6.674, 20.364], [9.466, 4.836, 11.187], [2.401, 1.026, 16.024], [2.338, 6.562, 16.681], [7.502, 2.356, 20.322], [10.147, 10.086, 16.276], [7.091, 1.779, 18.411], [8.988, 7.52, 13.78], [2.961, 4.238, 20.832], [6.158, 6.124, 17.046], [1.638, 2.66, 15.544], [0.023, 9.363, 10.179], [9.13, 0.328, 13.6], [4.222, 1.395, 19.409], [0.047, 10.252, 18.512], [4.965, 0.906, 14.673], [4.665, 6.051, 14.898]]}, "run_times": ["melt and quench of 2 cells with the learned potential PET-MAD, 64 runs (173 atoms): 2,999 to 6,741 s each on 4 vCPUs (AMD EPYC, Intel Xeon).", "r²SCAN relaxation, 126 runs (173 atoms): 633 to 6,068 s each on 16 vCPUs (AMD EPYC, Intel Xeon).", "HSE06 single point, 4 runs (173 atoms): 687 to 966 s each on 16 vCPUs (AMD EPYC, Intel Xeon)."]}